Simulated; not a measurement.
{"formula": "Tl2OsCl2F4", "space_group": "C2/m", "property": "refractive index and optical absorption", "method": {"name": "r²SCAN by independent particles, moved to HSE06's gap, without excitons, local fields, phonons or spin–orbit coupling", "program": "dft", "known_error": "We have no test on magnets, and in our tests on 54 other crystals with direct gaps over 1.2 eV, it missed the refractive index measured below the gap by 3% on average."}, "notes": ["Spin–orbit coupling, which is left out, may change the gap and this spectrum.", "The onsets share the error of HSE06's gap. In our one test on a magnet of a 4d or 5d metal HSE06's gap was about 2 eV wider than the measured one, and in 44 magnetic insulators of 3d metals it missed by 0.7 eV on average.", "The remaining notes are on the crystal's structure and ground state.", "With spin–orbit coupling a gap in r²SCAN is usually too narrow, so it needn't be nearer the real one than the gap without.", "The magnetic orders were compared without spin–orbit coupling, which is strong on Os, and can change which is lowest.", "r²SCAN can choose the wrong magnetic order, or give one to a crystal that really has none."], "caution": "Some of these results are doubtful; see the notes after them.", "structure": {"cell": {"a": 9.15, "b": 8.967, "c": 6.714, "beta": 132.69}, "sites": [["Tl", "4g", 0, 0.255, 0], ["Os", "2c", 0, 0, 0.5], ["Cl", "4h", 0, 0.2616, 0.5], ["F", "4i", 0.1172, 0, 0.3492], ["F", "4i", 0.2684, 0, 0.8694]], "relaxed_in": "r²SCAN", "starting_structure": "a calculated one from the Alexandria database"}, "values": {"refractive_index_at_long_wavelengths": 1.84, "electronic_permittivity": 3.4, "refractive_index_at_589_nm": 1.81, "refractive_index_at_589_nm_by_polarisation": {"at 64° from c": 1.7, "at 40° from a": 1.83, "at 43° from b": 1.89}, "birefringence_at_long_wavelengths": 0.072, "birefringence_at_589_nm": 0.189, "abbe_number": null, "onset_of_direct_absorption_at_1_per_μm_eV": 1.9, "onset_above_band_gap_eV": 0.02, "onset_of_direct_absorption_at_10_per_μm_eV": 3.16, "direct_absorption_at_589_nm_per_μm": 2.0, "efficiency_of_an_ideal_solar_cell_0.5_μm_thick_by_direct_absorption_percent": 11.0}, "ground_state": {"method": "r²SCAN", "program": "dft", "energy_above_hull_meV_per_atom": 21, "magnetic_order": "antiferromagnetic"}, "notes_on_the_results": {"notes": ["Every transition is moved up by 1.24 eV, which makes the least direct gap 1.90 eV, as in HSE06. That is also its band gap, to within 0.02 eV.", "The transition across r²SCAN's least direct gap is forbidden or nearly so: its Kane energy 2|p|²/m is under 0.01 eV. No transition at that point up to 3.0 eV higher has a mean Kane energy of 1 eV.", "Some polarisation reaches 1 per μm at 1.90 eV, and at 2.07 eV all of them do, a spread of 0.17 eV. The first polarisation lies at 49° from b and the last at 37° from a, 64° apart. In between, the strongest absorption falls back to 1.4 per μm, at 2.02 eV.", "Up to 9 eV, the mean ε₂, smoothed by 0.1 eV, has 5 peaks, of which the lowest in energy and the most prominent are 0.53 at 3.2 eV, 0.68 at 4.7 eV, 1.1 at 5.4 eV and 5.6 at 7.2 eV.", "Light of 589 nm lies above the direct gap, so the index there is the real part of a complex one, which we haven't tested and which can change fast with the wavelength. The mean index doesn't rise from 656 nm to 486, where it is 2.01 and 1.86, so it has no Abbe number.", "Sunlight (AM1.5G) offers 17.4 mA/cm² above the band gap of 1.88 eV, of which a film 500 nm thick on a mirror, with no reflection at its front, absorbs 7.7. With only the radiative loss of a perfect absorber with that gap, a film's efficiency would be 11.0%. That is as uncertain as the absorption near the edge.", "The shift exceeds the gap that it corrects, so the strength of the absorption near the edge is uncertain. Where that absorption is strong, the index is uncertain too, even at long wavelengths. In a magnet one shift for all transitions is crude, and those within an ion's own shell, which colour many such crystals, are missing. With Tl, spin–orbit coupling could lower the edge by anything from almost nothing to about 1.2 eV, and no value from this spectrum is corrected for that. If p, d or f levels of Tl and Os form a band edge, spin–orbit coupling mixes them, which can brighten a weak or forbidden transition, though not one that parity forbids, and can shrink the spread between polarisations.", "The remaining notes are on the crystal's structure and ground state.", "The crystal's relaxation began in space group I4/mmm with 9 atoms in the primitive cell, and didn't keep that symmetry.", "The ground state's band edges weren't searched for again with spin–orbit coupling, so its gap with that may be too wide.", "Without a U, the gap in r²SCAN of a compound with moments on an open d shell can be several times too narrow."]}, "run_times": {"this_property": ["HSE06 single point with band energies (36 atoms, 12 k-points, bands at 7 k-points, spin-polarised): 2.4 min on 32 vCPUs (Intel Xeon).", "r²SCAN single point with independent-particle optics (36 atoms, 60 k-points, 30-point k-mesh for the optics, 339 bands, k·p interpolation between the k-points, spin-polarised): 7.0 min on 16 vCPUs (Intel Xeon).", "r²SCAN single point with independent-particle optics (36 atoms, 60 k-points, 1 k-point for the optics, 72 empty bands, spin-polarised): 2.5 min on 16 vCPUs (Intel Xeon).", "Together these used 3.8 vCPU-hours."]}}